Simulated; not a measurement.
{"formula": "LaMgPt2Si2", "space_group": "P-3m1", "property": "Bader charges", "method": {"name": "r²SCAN, with Bader's analysis of the density", "program": "our DFT code", "known_error": "In our tests on over 100 crystals, our DFT code's and VASP's mean charges of an element differed by 0.01 e in the median, and by about 0.3 e at most, in perchlorates, where our DFT code's match a calculation with all the electrons."}, "notes": ["A Bader charge is not an oxidation state: in a salt it's usually smaller, and in an alloy it also counts how the atoms share the space.", "Our own script averages the atoms' charges, and gives any maximum of the density on a bond between two like atoms of a non-metal or metalloid to those atoms.", "Electrons between the atoms, as in an electride, count as an atom's unless the density has a maximum there.", "The values leave out spin–orbit coupling."], "values": {"mean_charges_e": {"La": 1.65, "Mg": 1.65, "Pt": -1.85, "Si": 0.2}, "mean_basin_volumes_Å3": {"La": 21.7, "Mg": 5.2, "Pt": 26.4, "Si": 16.4}}, "structure": {"cell": {"a": 4.261, "c": 7.154}, "sites": [["La", "1a", 0, 0, 0], ["Mg", "1b", 0, 0, 0.5], ["Pt", "2d", "1/3", "2/3", 0.3127], ["Si", "2d", "1/3", "2/3", 0.6976]], "relaxed_in": "r²SCAN", "starting_structure": "a calculated one from the Alexandria database"}, "ground_state": {"method": "r²SCAN", "program": "our DFT code", "energy_above_hull_meV_per_atom": 27, "magnetic_order": "none"}, "run_times": {"this_property": ["Our DFT code, r²SCAN single point with Bader charges (6 atoms, 972 k-points): 20 s on 4 vCPUs (AMD EPYC)."]}}